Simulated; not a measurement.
{"material": "amorphous Si₄₆H₃₅N₁₉ at 1.956 g/cm³", "nominal_atomic_percent": {"H": 35.0, "N": 19.0, "Si": 46.0}, "how_its_cells_were_made": "Learned potentials (NEPs) cooled 6 melts of about 132 atoms (starting temperature 2900 to 3200 K) at 6.5 to 100 K/ps, at the stated density. Of several coolings of each, the amorphous one of lowest energy was annealed by the learned potential PET-MAD. The amorphous ones were 2 from NEP89 and 4 from the NEP fitted to PBEsol. VASP, in r²SCAN+rVV10 without spin, then relaxed each glass's atoms at 0 K. Springs hindered gas molecules from forming while it was hot. The density is an input. So fast a quench leaves far more dangling bonds than a real film has, and the composition may really crystallise or unmix.", "cell": "Number 5 of 6. One cell's values scatter about the glass's.", "atoms_in_the_cell": {"H": 47, "N": 25, "Si": 61}, "structure": {"method": "A learned potential's quench, last relaxed in r²SCAN+rVV10 by our DFT code.", "cubic_cell_side_angstrom": 12.146, "positions_angstrom": {"H": [[2.06, 7.61, 2.83], [4.22, 8.69, 0.2], [10.26, 2.13, 9.65], [5.64, 2.59, 1.05], [8.44, 8.31, 2.92], [11.73, 5.9, 6.77], [7.63, 8.12, 11.81], [1.5, 4.61, 3.75], [4.82, 8.05, 6.25], [5.69, 3.96, 10.91], [2.31, 2.52, 0.46], [2.89, 7.5, 9.58], [9.41, 9.98, 11.11], [4.81, 1.82, 2.8], [1.97, 5.66, 7.68], [12.02, 11.01, 4.08], [0.97, 1.33, 3.23], [1.46, 10.76, 2.38], [6.89, 5.58, 6.99], [5.67, 6.34, 4.79], [5.93, 6.57, 2.11], [10.76, 9.11, 1.86], [9.09, 10.52, 7.59], [4.7, 2.73, 7.05], [4.09, 5.42, 3.13], [8.51, 5.99, 2.82], [1.19, 3.79, 5.99], [8.19, 9.07, 8.94], [4.17, 6.5, 7.67], [9.18, 5.15, 6.69], [11.16, 2.16, 4.97], [1.04, 6.37, 4.85], [6.18, 9.18, 10.28], [9.88, 0.14, 10.59], [0.35, 1.54, 1.22], [7.15, 1.89, 9.87], [9.34, 10.47, 3.61], [0.35, 3.96, 8.11], [5.44, 8.33, 3.49], [1.29, 3.82, 1.71], [2.39, 9.43, 4.19], [5.87, 7.68, 8.41], [0.29, 11.25, 0.79], [5.77, 5.9, 9.53], [11.49, 1.81, 7.39], [9.97, 3.07, 6.86], [7.89, 9.5, 0.56]], "N": [[3.49, 11.68, 6.93], [4.04, 10.21, 2.32], [8.39, 11.85, 0.59], [7.61, 9.15, 5.23], [2.97, 11.98, 4.13], [3.39, 5.14, 5.54], [2.96, 2.56, 4.49], [2.36, 0.7, 9.85], [5.63, 3.74, 4.45], [2.22, 10.13, 9.38], [4.67, 11.25, 9.71], [5.83, 10.14, 7.45], [7.46, 11.46, 10.07], [8.75, 0.95, 8.02], [5.22, 1.09, 5.27], [6.87, 10.37, 2.72], [0.84, 10.29, 6.47], [7.57, 11.82, 5.91], [2.85, 10.89, 11.95], [5.71, 10.81, 0.13], [1.08, 0.79, 5.79], [10.59, 11.9, 6.06], [6.01, 0.67, 7.9], [5.2, 10.51, 4.89], [7.51, 2.55, 6.22]], "Si": [[7.33, 0.69, 9.03], [6.05, 4.44, 9.54], [6.03, 10.62, 10.57], [4.33, 3.44, 8.28], [0.94, 7.04, 2.04], [5.98, 5.73, 0.87], [4.2, 11.83, 5.3], [11.58, 10.54, 5.43], [6.77, 3.56, 1.15], [2.2, 4.05, 4.93], [0.86, 3.55, 9.45], [0.46, 10.39, 9.82], [3.58, 2.93, 11.91], [2.82, 8.78, 8.53], [8.15, 9.58, 3.61], [4.89, 11.51, 8.01], [7.19, 10.69, 1.06], [8.4, 2.9, 2.66], [9.12, 8.07, 8.37], [8.72, 2.64, 7.51], [8.46, 3.2, 11.77], [3.8, 5.24, 0.07], [1.13, 10.39, 12.05], [10.72, 8.32, 4.91], [5.02, 8.6, 7.62], [11.43, 8.57, 8.91], [4.74, 5.23, 4.46], [2.63, 10.55, 3.24], [11.58, 1.96, 10.29], [9.01, 1.3, 0.98], [7.91, 6.68, 11.97], [9.05, 11.8, 6.86], [6.61, 10.37, 5.91], [0.16, 6.95, 5.89], [10.03, 3.96, 1.23], [7.98, 5.64, 5.95], [2.86, 2.39, 9.81], [3.36, 5.31, 7.28], [11.57, 1.21, 6.04], [4.18, 10.13, 0.62], [6.59, 1.08, 6.29], [1.69, 11.78, 6.98], [10.95, 7.81, 2.58], [8.86, 11.36, 11.11], [1.92, 1.18, 4.34], [9.14, 6.23, 9.98], [0.79, 5.32, 10.86], [0.93, 8.67, 7.2], [3.08, 11.36, 10.29], [11.37, 6.99, 10.65], [5.36, 9.8, 3.34], [9.42, 6.23, 1.65], [8.65, 7.92, 5.97], [1.55, 5.07, 0.96], [11.25, 2.0, 0.54], [7.34, 3.62, 4.82], [8.37, 4.02, 9.5], [0.85, 8.1, 12.13], [0.76, 0.38, 9.1], [4.66, 2.31, 4.19], [2.53, 6.82, 11.06]]}}, "density": {"method": "It's an input.", "g_per_cm3": 1.96}, "pressure": {"method": "The static pressure at that density, in r²SCAN+rVV10 by our DFT code.", "known_error": "It was within 1.5 GPa of VASP's in 19 films. It depends on the quench, and isn't a prediction of a deposited film's stress.", "gpa": 0.3}, "thermal_conductivity": {"method": "Calculated by the harmonic theory of Allen and Feldman, in r²SCAN+rVV10 without spin, by our plane-wave PAW DFT code. That relaxed the cell's atoms again at its volume, to 0.003 eV/Å, and found its force constants by perturbation theory, at 500 eV and the k-point (¼, ¼, ¼). They were interpolated to 4×4×4 wavevectors, with the long-ranged forces of the Born charges. A mode's diffusivity sums its couplings to the others by the heat flux, and we gave that sum's delta function a Gaussian's standard deviation of 1.4 meV, which is four spacings of the lower half of the modes. The modes have Bose–Einstein statistics, and the structure is frozen at every temperature. Anharmonicity, the long free paths of sound waves, any electrons' heat and a film's interfaces are left out.", "known_error": "It failed its check, and can read far too low. For 17 films of silicon nitride, silicon and carbon at room temperature, it gave a median 0.7 of the measured value, and 0.4 to 1.0 for eight in ten. It told them apart no better than one constant does. Hydrogenated silicon came out at a third of the measured value, and a bulk diamond-like carbon at under a tenth. Three carbon films read 0.8 to 1.5 at room temperature, and 0.4 to 0.9 at 100 K.", "at_300_k_w_per_m_k": 0.49, "along_x_y_and_z_at_300_k_w_per_m_k": [0.536, 0.437, 0.498], "by_temperature_w_per_m_k": {"100 K": 0.26, "150 K": 0.351, "200 K": 0.413, "250 K": 0.457, "300 K": 0.49, "400 K": 0.534, "500 K": 0.561, "600 K": 0.578}}, "dielectric_response": {"method": "Perturbation theory in r²SCAN+rVV10 by our DFT code, on a shifted 2×2×2 mesh, with the ions' part from the harmonic modes at Γ. One soft mode can dominate that part in a cell.", "known_error": "These weren't checked against measurements, and defect levels in a quenched cell's gap can inflate them. In 16 cells the electronic constant was a median 7% above that of a method in VASP, and the static one 11%.", "electronic_dielectric_constant": 6.13, "static_dielectric_constant": 8.28, "mean_born_charges_e": {"H": -0.5, "N": -2.75, "Si": 1.51}}, "run_times": ["r²SCAN+rVV10 relaxation, perturbation theory with a field and Allen–Feldman sums in our DFT code (133 atoms): 1,870 s on 16 vCPUs (AMD EPYC)."]}